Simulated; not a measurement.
{"formula": "La2Pd4Al5", "space_group": "Fmmm", "property": "relaxed structure and formation energy", "method": {"name": "r²SCAN", "program": "dft", "known_error": "On alloys and other crystals with few anions or none in our tests, it missed measured formation enthalpies by 0.05 eV per atom and volumes by 1.5% on average. Its competing phases and elements may have used any of our builds. Put on one zero, their energies agreed within 0.13 meV per atom in nine of ten, but about one magnetic run in fifty ended in another state."}, "notes": ["A learned potential took the relaxation's first steps, and DFT finished it. No distortion of lower symmetry was looked for, except any that an order of spins or orbitals brings, so the crystal may be unstable against one.", "The hull is built from a list of measured and predicted phases of these elements, in the same method. Most of those were relaxed by a learned potential and then loosely by DFT, which in a few left the potential's cell as it was.", "In our tests the cohesive energies of 22 transition metals missed by 0.4 eV per atom on average, and a compound carries its elements' errors in proportion.", "The states at the Fermi level are averaged over about 0.1 eV.", "A label such as Al1 counts that element's sites, in the structure's order.", "The formation energy is relative to double hcp La, fcc Pd (ferromagnetic in r²SCAN, unlike the real metal; the moments lower that metal by about 10 meV per Pd atom) and fcc Al.", "Our list of phases has no other structure of this formula, so none was compared."], "structure": {"cell": {"a": 5.526, "b": 9.638, "c": 16.089}, "sites": [["La", "8i", 0, 0, 0.3691], ["Pd", "16m", 0, 0.1588, 0.1311], ["Al", "4a", 0, 0, 0], ["Al", "8e", 0.25, 0.25, 0], ["Al", "8f", 0.25, 0.25, 0.25]], "relaxed_in": "r²SCAN", "before_relaxation": {"source": "a calculated one from the Alexandria database", "space_group": "Fmmm", "cell": {"a": 5.567, "b": 9.646, "c": 16.16}, "sites": [["La", "8i", 0, 0, 0.3707], ["Pd", "16m", 0, 0.1592, 0.1311], ["Al", "4a", 0, 0, 0], ["Al", "8e", 0.25, 0.25, 0], ["Al", "8f", 0.25, 0.25, 0.25]]}}, "values": {"formation_energy_eV_per_atom": -0.851, "energy_above_hull_meV_per_atom": 32, "cohesive_energy_eV_per_atom": 4.69, "band_gap_eV": 0.0, "states_at_fermi_level_per_eV_per_atom": 0.37, "unenhanced_sommerfeld_coefficient_mJ_per_K2_per_mol_of_atoms": 0.88, "density_g_per_cm3": 6.5, "volume_Å3_per_atom": 19.47, "magnetic_order": "none", "dimensions_of_bonding": 3, "is_polar": false, "nearest_neighbours_Å": {"Pd–Al": 2.52, "La–Pd": 3.16}, "neighbours": {"La": "6 Pd (4 at 3.16 and 2 at 3.29 Å) and 10 Al (4 at 3.37, 2 at 3.47 and 4 at 3.49 Å)", "Pd": "5 Al (2 at 2.52, 1 at 2.61 and 2 at 2.67 Å), 3 Pd (1 at 3.06 and 2 at 3.27 Å) and 3 La (2 at 3.16 and 1 at 3.29 Å)", "Al1": "4 Pd at 2.61 Å, 4 Al at 2.78 Å and 4 La at 3.47 Å [icosahedron]", "Al2": "4 Pd at 2.67 Å, 4 Al (2 at 2.76 and 2 at 2.78 Å) and 4 La at 3.49 Å [icosahedron]", "Al3": "4 Pd at 2.52 Å, 2 Al at 2.76 Å and 4 La at 3.37 Å"}, "lowest_mixture_of_other_formulas": [{"formula": "LaPd2Al3", "space_group": "P6/mmm", "share_of_atoms": 0.701, "formation_energy_eV_per_atom": -0.877, "structure_is_from": "the Materials Project"}, {"formula": "LaPd3Al2", "space_group": "Pnma", "share_of_atoms": 0.156, "formation_energy_eV_per_atom": -0.915, "structure_is_from": "OQMD"}, {"formula": "La3Pd4Al4", "space_group": "Immm", "share_of_atoms": 0.143, "formation_energy_eV_per_atom": -0.875, "structure_is_from": "Alexandria"}], "energy_above_that_mixture_meV_per_atom": 32}, "notes_on_the_results": {"notes": ["The relaxed crystal is itself among the listed phases, one from Alexandria.", "No lower state came from starting with parallel spins."]}, "run_times": {"relaxation_and_ground_state": ["The learned potential PET-MAD, first guess at the structure, which DFT may not use (11 atoms): 10 s on 4 vCPUs (AMD EPYC).", "r²SCAN single point, 4 runs (11 atoms): from 11 s (192 k-points, light settings) to 21 s (192 k-points, spin-polarised, light settings) on 4 vCPUs (AMD EPYC), summing to 72 s.", "r²SCAN single point (11 atoms, 486 k-points): 10 s on 16 vCPUs (AMD EPYC).", "r²SCAN relaxation, 2 runs (11 atoms): 11 s (192 k-points, 6 steps) and 16 s (486 k-points, 4 steps) on 16 vCPUs (AMD EPYC).", "r²SCAN single point with band energies (11 atoms, 240 k-points, bands at 200 k-points): 14 s on 16 vCPUs (AMD EPYC).", "Together these used 19 vCPU-minutes."]}}